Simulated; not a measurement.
{"formula": "AuRuTe4", "space_group": "P2/m", "property": "plasma frequency and Fermi velocity", "method": {"name": "r²SCAN+rVV10", "program": "The DFT code and BoltzTraP2 26.3.1", "known_error": "In our tests on 28 metals, its plasma frequencies missed the measured ones by 13% in the median and were mostly too high, most of all in the magnets Fe and FeSn, at 1.7 and 2.6 times the measured."}, "notes": ["BoltzTraP2 interpolated the bands from 927 irreducible k-points. The sums over the Fermi surface are at 300 K, without spin–orbit coupling. The plasma frequency is Drude's, unscreened. All electrons are taken to have one mean free path λ, which isn't calculated. Correlations that make electrons heavier are left out."], "structure": {"cell": {"a": 5.333, "b": 4.032, "c": 7.322, "beta": 90.88}, "sites": [["Au", "1a", 0, 0, 0], ["Ru", "1f", 0, 0.5, 0.5], ["Te", "2m", 0.2866, 0, 0.6151], ["Te", "2n", 0.2295, 0.5, 0.181]], "relaxed_in": "r²SCAN+rVV10", "starting_structure": "a calculated one, made by putting other elements into a structure from the Materials Project or the Crystallography Open Database and relaxing it with the learned potential PET-OMat"}, "values": {"plasma_frequency_eV": 2.16, "rms_fermi_velocity_1e5_m_per_s": 3.52, "resistivity_times_mean_free_path_1e-16_ohm_m2": 39.3, "lowest_plasma_frequency_eV": 1.15, "highest_plasma_frequency_eV": 3.17, "resistivity_times_mean_free_path_along_best_axis_1e-16_ohm_m2": 19.1, "resistivity_times_mean_free_path_along_worst_axis_1e-16_ohm_m2": 117}, "ground_state": {"method": "r²SCAN+rVV10", "program": "dft", "energy_above_hull_meV_per_atom": 67, "magnetic_order": "none"}, "notes_on_the_results": {"notes": ["The plasma frequency is 3.17 eV along b, 1.62 at 14° from [101] and 1.15 at 4° from [10−1], with a root mean square of 2.16. On their own k-mesh, these sums have 0.38 states per eV and atom at the Fermi level.", "The resistivity times λ is 19.1 × 10⁻¹⁶ Ω m² along b, 64.9 at 13° from [101] and 117 at 5° from [10−1], with a harmonic mean of 39.3."]}, "run_times": {"this_property": ["r²SCAN+rVV10 single point with band energies, 5 runs (6 atoms, 280 k-points): from 10 s (bands at 140 k-points) to 15 s (bands at 927 k-points) on 16 vCPUs (AMD EPYC), summing to 58 s.", "BoltzTraP2, band interpolation and Boltzmann transport, 3 runs (6 atoms): from 2 s (3 bands, 140 irreducible k-points) to 6 s (4 bands, 927 irreducible k-points) on 4 vCPUs (AMD EPYC), summing to 11 s.", "Together these used 16 vCPU-minutes."]}}